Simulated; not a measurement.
{"formula": "Rb3Na2MgF9", "space_group": "P-3m1", "property": "orbital make-up of the electronic states", "method": {"name": "r²SCAN, with Löwdin's projections of the states", "program": "our DFT code", "known_error": "In our tests on 61 crystals, our DFT code and VASP agreed within 0.05 eV on a centre and 1 point on a share nine times in ten, but another choice of orbitals often changes a share by 10 to 60% of itself, and typically moves a centre by 0.1 eV, or by 0.3 for an early metal's d and 0.7 for a metal's p."}, "notes": ["Our DFT code projects the states on free atoms' orbitals, made orthogonal by Löwdin's method, and our own script averages over energy, so counts and shares are approximate.", "A shell's centre is the mean energy of the middle 80% of its filled states, over all its element's atoms, and its marks are the means around their 10% and 90% points. Its count includes its share of the bonds, so a formally empty shell has one too.", "What a shell has below the lowest energy that is counted, as in the 2s bands of N, O and F, is left out, so its count can be short.", "Energies are from the Fermi level, and states are counted down to −12 eV, or −17 for Rb 4p. A shell may have gaps between its marks, so its centre is a mean and needn't be a level. Weight in a distant band can pull a mark far out, and the centre too.", "Densities of states are of both spins, and are converged to about 5%, except beside narrow peaks and in dips. Those at the Fermi level are averaged over about 0.1 eV, so beside a steep edge they take in its tail.", "The empty d shell of Rb isn't projected on, though those of Ca, Sr and Ba are. So the other atoms' figures take in part of that weight, and can read up to about a fifth higher than they would beside one of those three.", "The rest of the states lies in shells that aren't named, such as most elements' outer s, or in no orbital, as between the atoms. Most metals' empty p shells aren't projected on, so their neighbours' counts and shares take in part of that weight.", "These states are calculated without spin–orbit coupling, which would split Rb 4p.", "The remaining notes are on the crystal's structure and ground state.", "r²SCAN can give a metal moments that are too large, or that the real one lacks, and can choose the wrong order."], "caution": "The crystal's structure or ground state is in some doubt; see the notes after the results.", "structure": {"cell": {"a": 5.931, "c": 7.679}, "sites": [["Rb", "1a", 0, 0, 0], ["Rb", "2d", "1/3", "2/3", 0.3316], ["Na", "2d", "1/3", "2/3", 0.8101], ["Mg", "1b", 0, 0, 0.5], ["F", "3e", 0.5, 0, 0], ["F", "6i", 0.1551, 0.8449, 0.6497]], "relaxed_in": "r²SCAN", "starting_structure": "a calculated one from the Alexandria database"}, "values": {"filled_shells": {"Rb 4p": {"electrons_per_atom": 6.0, "centre_eV": -6.73, "lower_mark_eV": -6.9, "upper_mark_eV": -6.6}, "F 2p": {"electrons_per_atom": 5.7, "centre_eV": -1.08, "lower_mark_eV": -2.0, "upper_mark_eV": -0.3}}, "states_at_the_fermi_level_per_eV_per_atom": 0.91, "mean_states_per_eV_per_atom_in_ranges_from_the_fermi_level": {"−1.5 to 0 eV": 1.72, "−0.3 to 0 eV": 0.86, "0 to 0.3 eV": 0.43, "0 to 1.5 eV": 0.087}, "shares_at_the_fermi_level_percent": {"F 2p": 99, "the rest": 1}, "states_at_the_fermi_level_per_eV_per_atom_of_its_element": {"F 2p": 1.5}}, "ground_state": {"method": "r²SCAN", "program": "our DFT code", "energy_above_hull_meV_per_atom": 64, "magnetic_order": "ferromagnetic"}, "notes_on_the_results": {"notes": ["Within 1.5 eV of the Fermi level the density of states, per eV and atom and averaged over about 0.1 eV, is highest (2.54) at −1.00 eV. It stays above half of that from −1.53 to −0.38 eV, which reaches beyond those 1.5 eV. Within 1.5 eV of the Fermi level it is lowest (0.000) at the upper end of that range.", "The remaining notes are on the crystal's structure and ground state.", "The ground state's Fermi level lies about 0.2 eV below a gap of about 7.8 eV, with 2 holes between them for every 15 atoms. The crystal's carriers and moments are those of holes in its anions' p bands. A functional without exact exchange spreads such holes too far, and so can a hybrid on the same symmetric structure. A real crystal would probably trap them, on single anions or in bonds between two, and not be a magnetic metal."]}, "run_times": {"this_property": ["Our DFT code, r²SCAN single point with density of states (15 atoms, 245 k-points, 1,521-point k-mesh for the density of states, spin-polarised): 58 s on 16 vCPUs (Intel Xeon)."]}}